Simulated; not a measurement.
{"molecule": "Ti(O)H2", "what": "How dihydridooxotitanium ionises, takes up an electron and breaks into ions, in the gas", "formula": "H2OTi", "about": "Each species is calculated as one molecule in vacuum, in its lowest form found. Molecules are chosen to fill series, and some have never been made.", "series": ["The ions of M(O)H2, in the gas", "The ions of Ti(O)X2, in the gas", "The ions of Ti(O)Hₙ, in the gas", "Ions by the loss of O from M(O)H2, in the gas", "Ions by the loss of O from Ti(O)X2, in the gas", "Ions by the loss of O from Ti(O)Hₙ, in the gas", "Ions by the loss of H from M(O)H2, in the gas", "Ions by the loss of X from Ti(O)X2, in the gas"], "method": {"program": "PySCF 2.15.1, with density fitting. Our own code converges most of its orbitals, by direct minimisation, moves the atoms, and does some of its sums in a faster order.", "structures": "Relaxed in ωB97X-D3(BJ) and def2-TZVP (def2-SVP on C and H past 12 atoms), with core potentials beyond Kr, and with diffuse s and p functions for an anion. Differences of its forces gave the harmonic vibrations. Hirshfeld's charges and spins rest on spherical, spin-restricted Hartree–Fock atoms in their ground configurations, with fractional fillings.", "search": "A neutral's shapes, conformers and spins were searched with the learned potential OrbMol-v2, and then with DFT. Each ion was relaxed in its likely spins, first in def2-SVP, from the neutral's structure, from forms that the potential proposed and, with up to 8 atoms, from stretched and bent ones. It's the lowest form that any start reached, even if its bonds changed. Other isomers weren't searched for, and may lie lower. For Ti(O)H2⁺, a low form with other bonds that the search had passed over was then tried in ωB97M-V. Whatever its spin, such a further form is given only if, with the shared terms, it's over 0.05 eV below the first in ωB97M-V, and below it in another functional too.", "energies": "Differences of single points on those structures, with all electrons and scalar relativity (X2C), in x2c-TZVPPall with diffuse s, p and d functions (on H, x2c-TZVPall with a diffuse s). Each electronic state is the lowest found in ωB97X-D3(BJ), and the other methods start from it. Open shells are unrestricted, and so is a singlet where that was found to lower it. The main method is ωB97M-V, whose VV10 term is added after convergence, and B2GP-PLYP is a double hybrid. Each species has the spin that is lowest in ωB97M-V, unless all three other functionals put another lower. PBE0, and r²SCAN more so, tend to spread a hole or an extra electron too widely, which makes such ions too stable. An anion counts only if it holds its electron, in ωB97M-V and at its own structure, since the energy of one that doesn't depends on the basis.", "CCSD(T)": "On BHandHLYP's determinant of the same state, in x2c-QZVPPall with diffuse s to f functions (on H, x2c-TZVPPall with diffuse s and p). The empty orbitals are cut to the natural ones with fillings over about 10⁻⁴, and MP2 adds the rest. The valence is correlated, with the outer core of groups 1 to 12 and the filled d shell of groups 13 and 14. It isn't extrapolated to a complete basis.", "shared_terms": "Every method's value includes the same spin–orbit shift, from two-component X2C with Boettger's screening, in a split-valence basis, with 30% exact and 70% non-collinear Slater exchange, whose spin part is scaled where a transition metal's spin would otherwise change. In tests that scaling itself lowered a state by up to 0.14 eV (2% of an ionisation energy), and which states had it isn't recorded. The shift can also miss much of a degenerate level's lowering, which matters most in small radicals of heavy metals. Adiabatic values and thresholds are for 0 K, with the same unscaled zero-point energies. Vertical ones have none. An affinity is positive where the anion lies below the neutral.", "neutrals_whose_search_was_refined_in_PBE0-D3(BJ)_in_dft": ["TiH2"]}, "checks_against_measurements": ["On 24 measured vertical ionisation energies of transition metals' compounds (d⁰ and d¹⁰ halides and oxides, metallocenes and two carbonyls), ωB97M-V is off by a mean of 0.22 eV (2.3%), which passes the limit of 5% that was set beforehand, as do its trends. It had no case like this one, so this counts as unchecked.", "On 23 measured adiabatic ionisation energies of transition metals' compounds (small oxides, carbonyls, Cp compounds and three monofluorides), ωB97M-V is off by a mean of 0.22 eV (2.9%), which passes the limit of 5% that was set beforehand, as do its trends. It had no case like this one, so this counts as unchecked.", "On 36 measured adiabatic electron affinities of transition metals' compounds (mostly oxides and carbonyls, with only two halides), ωB97M-V is off by a mean of 0.20 eV (9.8%), which passes the limit of 12% that was set beforehand, as do its trends. Its mean signed error is -5.6%, and its largest is 0.82 eV. Its differences between related molecules are 32% off, and 71 of the 72 that are clearly not zero have the right sign. The other methods' mean errors are PBE0-D3(BJ) 9.5% on 36, r²SCAN-D4 10.7% on 36, B2GP-PLYP-D3(BJ) 18.5% on 36, CCSD(T) 4.9% on 30.", "On 14 measured vertical detachment energies (two thirds of them of metal halides' closed-shell anions), ωB97M-V is off by a mean of 0.13 eV (2.7%), but that is too few to judge. It gave no value for 1 more. Its mean signed error is -2.0%, and its largest is 0.22 eV. Its differences between related molecules are 17% off, and 5 of the 5 that are clearly not zero have the right sign. The other methods' mean errors are PBE0-D3(BJ) 11.1% on 14, r²SCAN-D4 15.0% on 14, B2GP-PLYP-D3(BJ) 5.4% on 14, CCSD(T) 1.2% on 14.", "On 16 measured thresholds of dissociative ionisation (of halomethanes, three hydrides and three carbonyls), ωB97M-V is off by a mean of 0.25 eV (2.1%), which passes the limit of 3% that was set beforehand, as do its trends. It had no case like this one, so this counts as unchecked.", "Vertical affinities and the other thresholds have no check of their own."], "check_of_the_search": "120 of these molecules, of up to 25 atoms, were drawn at random and calculated again from other starts, with twice the search. Of 63 main-group ones, 59 kept their ionisation energies and adiabatic affinity within 0.05 eV (about 0.5% of an ionisation energy), and in 1 a value changed by over 0.2 eV or only one search found the ion. Of 57 with a transition metal, 54 kept their ionisation energies and adiabatic affinity within 0.05 eV (about 0.5% of an ionisation energy), and in none a value changed by over 0.2 eV or only one search found the ion.", "check_in_a_second_code": "Psi4 1.11 repeated ωB97M-V's single points for 56 small molecules drawn at random, from its own first guess and with no search for the electronic state. Of 99 adiabatic ionisation energies and affinities, 88 agree within 0.02 eV (about 0.2% of an ionisation energy, or 1% of an affinity), and 9 differ by over 0.1 eV. In 8 of those Psi4's total energies are the higher, as they would be if it stopped in a higher state. The median difference is 0.3 meV. ", "doubts": ["Some of these results are doubtful; see the notes after them."], "ionisation": {"vertical_ionisation_energy": {"eV": {"ωB97M-V": 10.76, "PBE0-D3(BJ)": 10.5, "r²SCAN-D4": 10.37, "B2GP-PLYP-D3(BJ)": 10.41, "CCSD(T)": 10.52}, "agreement": "They agree on its sign, and span 0.39 eV (4% of ωB97M-V's).", "of_which_eV": {"spin–orbit": 0.0}}, "adiabatic_ionisation_energy": {"the_ion_is": "rearranged", "eV": {"ωB97M-V": 7.0, "PBE0-D3(BJ)": 7.05, "r²SCAN-D4": 7.39, "B2GP-PLYP-D3(BJ)": 7.48, "CCSD(T)": 7.46}, "agreement": "They agree on its sign, and span 0.48 eV (7% of ωB97M-V's).", "of_which_eV": {"zero-point": 0.1, "spin–orbit": 0.0}}, "the_ion's_relaxation_from_the_neutral's_structure_in_ωB97M-V_eV": -3.85, "the_orbital_that_is_emptied_in_ωB97M-V": {"percent_on": {"H 1s": 68, "Ti 3d": 23, "O 2p": 5}, "rms_radius_Å": 1.6, "without_that_electron_it_is_a": "doublet"}, "notes": ["Ti(O)H2⁺ has 1 new O–H contact at a bonding distance (0.96 Å).", "A spectrum is unlikely to show the adiabatic value, since that form is so unlike the neutral, and a barrier may lie between them.", "In the search's def2-SVP, the lowest form with the neutral's bonds is a doublet 3.5 eV higher, which may not be a minimum."]}, "attachment": {"vertical_electron_affinity": {"eV": {"ωB97M-V": 1.34, "PBE0-D3(BJ)": 1.37, "r²SCAN-D4": 1.38, "B2GP-PLYP-D3(BJ)": 1.11, "CCSD(T)": 1.22}, "agreement": "They agree on its sign, and span 0.27 eV (20% of ωB97M-V's).", "of_which_eV": {"spin–orbit": 0.0}}, "adiabatic_electron_affinity": {"eV": {"ωB97M-V": 1.8, "PBE0-D3(BJ)": 1.74, "r²SCAN-D4": 1.67, "B2GP-PLYP-D3(BJ)": 1.54, "CCSD(T)": 1.64}, "agreement": "They agree on its sign, and span 0.26 eV (14% of ωB97M-V's).", "of_which_eV": {"zero-point": 0.08, "spin–orbit": 0.0}}, "anion's_vertical_detachment_energy": {"eV": {"ωB97M-V": 2.13, "PBE0-D3(BJ)": 2.07, "r²SCAN-D4": 1.98, "B2GP-PLYP-D3(BJ)": 1.76, "CCSD(T)": 1.84}, "agreement": "They agree on its sign, and span 0.37 eV (17% of ωB97M-V's).", "of_which_eV": {"spin–orbit": 0.0}}, "the_ion's_relaxation_from_the_neutral's_structure_in_ωB97M-V_eV": -0.37, "the_extra_electron's_orbital_in_the_relaxed_anion_in_ωB97M-V": {"percent_on": {"Ti 3d": 77, "Ti 4s": 17}, "rms_radius_Å": 1.4, "without_that_electron_it_is_a": "singlet"}}, "breaking": {"a_threshold_is": "The least energy that an electron has to bring, for two parts at rest in their lowest forms. An ion can appear later than that, since no barrier or rate of breaking is calculated, and attachment happens only at the molecule's resonances, which aren't calculated either. A negative threshold means that the step gives out energy. To break a bond into neutrals or an ion pair, an electron usually has to excite the molecule first, which can take several eV more than the energy given. Only the breaks that are listed were calculated, and another, such as one within a ligand or the loss of H2 or HX, may need less.", "breaks": [{"parts": [{"species": "TiH2", "name": "titanium dihydride", "spins": {"TiH2": "triplet", "TiH2⁺": "quartet", "TiH2⁻": "quartet"}, "in_ωB97M-V_eV": {"adiabatic ionisation energy, to TiH2⁺ (rearranged)": 6.9, "adiabatic electron affinity": 0.54}, "notes": ["TiH2⁺ has 1 new H–H contact at a bonding distance (0.77 Å).", "In the search's def2-SVP, the lowest form with the neutral's bonds is a doublet 0.9 eV higher, which may not be a minimum."]}, {"species": "O", "name": "oxygen atom", "spins": {"O": "triplet", "O⁺": "quartet", "O⁻": "doublet"}, "in_ωB97M-V_eV": {"adiabatic ionisation energy": 13.79, "adiabatic electron affinity": 1.47}}], "thresholds": [{"bond dissociation energy at 0 K": "Ti(O)H2 → TiH2 + O", "eV": {"ωB97M-V": 6.72, "PBE0-D3(BJ)": 6.71, "r²SCAN-D4": 7.2, "B2GP-PLYP-D3(BJ)": 7.22, "CCSD(T)": 7.3}, "agreement": "They agree on its sign, and span 0.59 eV (9% of ωB97M-V's).", "of_which_eV": {"zero-point": -0.15, "spin–orbit": 0.0}}, {"dissociative ionisation": "e⁻ + Ti(O)H2 → TiH2⁺ (rearranged) + O + 2 e⁻", "eV": {"ωB97M-V": 13.62, "PBE0-D3(BJ)": 13.57, "r²SCAN-D4": 14.1, "B2GP-PLYP-D3(BJ)": 14.04, "CCSD(T)": 14.41}, "agreement": "They agree on its sign, and span 0.84 eV (6% of ωB97M-V's).", "of_which_eV": {"zero-point": 0.0, "spin–orbit": 0.0}, "dissociation_energy_of_Ti(O)H2⁺_into_these_in_ωB97M-V_eV": 6.62}, {"dissociative ionisation": "e⁻ + Ti(O)H2 → TiH2 + O⁺ + 2 e⁻", "eV": {"ωB97M-V": 20.51, "PBE0-D3(BJ)": 20.54, "r²SCAN-D4": 20.89, "B2GP-PLYP-D3(BJ)": 20.87, "CCSD(T)": 20.8}, "agreement": "They agree on its sign, and span 0.38 eV (2% of ωB97M-V's).", "of_which_eV": {"zero-point": -0.15, "spin–orbit": 0.0}, "dissociation_energy_of_Ti(O)H2⁺_into_these_in_ωB97M-V_eV": 13.5}, {"dissociative attachment": "e⁻ + Ti(O)H2 → TiH2⁻ + O", "eV": {"ωB97M-V": 6.18, "PBE0-D3(BJ)": 6.06, "r²SCAN-D4": 6.52, "B2GP-PLYP-D3(BJ)": 6.71, "CCSD(T)": 6.71}, "agreement": "They agree on its sign, and span 0.65 eV (11% of ωB97M-V's).", "of_which_eV": {"zero-point": -0.2, "spin–orbit": 0.0}, "dissociation_energy_of_Ti(O)H2⁻_into_these_in_ωB97M-V_eV": 7.97}, {"dissociative attachment": "e⁻ + Ti(O)H2 → TiH2 + O⁻", "eV": {"ωB97M-V": 5.25, "PBE0-D3(BJ)": 5.35, "r²SCAN-D4": 5.71, "B2GP-PLYP-D3(BJ)": 5.84, "CCSD(T)": 5.91}, "agreement": "They agree on its sign, and span 0.66 eV (13% of ωB97M-V's).", "of_which_eV": {"zero-point": -0.15, "spin–orbit": 0.0}, "dissociation_energy_of_Ti(O)H2⁻_into_these_in_ωB97M-V_eV": 7.04}, {"ion pair": "e⁻ + Ti(O)H2 → TiH2⁺ (rearranged) + O⁻ + e⁻", "eV": {"ωB97M-V": 12.15, "PBE0-D3(BJ)": 12.2, "r²SCAN-D4": 12.61, "B2GP-PLYP-D3(BJ)": 12.67, "CCSD(T)": 13.02}, "agreement": "They agree on its sign, and span 0.87 eV (7% of ωB97M-V's).", "of_which_eV": {"zero-point": 0.0, "spin–orbit": 0.0}}]}, {"parts": [{"species": "Ti(O)H", "name": "hydridooxotitanium", "spins": {"Ti(O)H": "doublet", "Ti(O)H⁺": "singlet", "Ti(O)H⁻": "triplet"}, "in_ωB97M-V_eV": {"adiabatic ionisation energy": 7.76, "adiabatic electron affinity": 1.05}}, {"species": "H", "name": "hydrogen atom", "spins": {"H": "doublet", "H⁺": "singlet", "H⁻": "singlet"}, "in_ωB97M-V_eV": {"adiabatic ionisation energy": 13.45, "adiabatic electron affinity": 0.76}}], "thresholds": [{"bond dissociation energy at 0 K": "Ti(O)H2 → Ti(O)H + H", "eV": {"ωB97M-V": 2.57, "PBE0-D3(BJ)": 2.51, "r²SCAN-D4": 2.74, "B2GP-PLYP-D3(BJ)": 2.7, "CCSD(T)": 2.83}, "agreement": "They agree on its sign, and span 0.32 eV (12% of ωB97M-V's).", "of_which_eV": {"zero-point": -0.2, "spin–orbit": 0.0}}, {"dissociative ionisation": "e⁻ + Ti(O)H2 → Ti(O)H⁺ + H + 2 e⁻", "eV": {"ωB97M-V": 10.32, "PBE0-D3(BJ)": 10.24, "r²SCAN-D4": 10.31, "B2GP-PLYP-D3(BJ)": 10.14, "CCSD(T)": 10.31}, "agreement": "They agree on its sign, and span 0.18 eV (2% of ωB97M-V's).", "of_which_eV": {"zero-point": -0.15, "spin–orbit": 0.0}, "dissociation_energy_of_Ti(O)H2⁺_into_these_in_ωB97M-V_eV": 3.32}, {"dissociative ionisation": "e⁻ + Ti(O)H2 → Ti(O)H + H⁺ + 2 e⁻", "eV": {"ωB97M-V": 16.02, "PBE0-D3(BJ)": 16.15, "r²SCAN-D4": 16.35, "B2GP-PLYP-D3(BJ)": 16.27, "CCSD(T)": 16.43}, "agreement": "They agree on its sign, and span 0.41 eV (3% of ωB97M-V's).", "of_which_eV": {"zero-point": -0.2, "spin–orbit": 0.0}, "dissociation_energy_of_Ti(O)H2⁺_into_these_in_ωB97M-V_eV": 9.02}, {"dissociative attachment": "e⁻ + Ti(O)H2 → Ti(O)H⁻ + H", "eV": {"ωB97M-V": 1.52, "PBE0-D3(BJ)": 1.32, "r²SCAN-D4": 1.45, "B2GP-PLYP-D3(BJ)": 1.63, "CCSD(T)": 1.66}, "agreement": "They agree on its sign, and span 0.34 eV (22% of ωB97M-V's).", "of_which_eV": {"zero-point": -0.21, "spin–orbit": 0.0}, "dissociation_energy_of_Ti(O)H2⁻_into_these_in_ωB97M-V_eV": 3.32}, {"dissociative attachment": "e⁻ + Ti(O)H2 → Ti(O)H + H⁻", "eV": {"ωB97M-V": 1.81, "PBE0-D3(BJ)": 1.93, "r²SCAN-D4": 2.07, "B2GP-PLYP-D3(BJ)": 2.19, "CCSD(T)": 2.11}, "agreement": "They agree on its sign, and span 0.38 eV (21% of ωB97M-V's).", "of_which_eV": {"zero-point": -0.2, "spin–orbit": 0.0}, "dissociation_energy_of_Ti(O)H2⁻_into_these_in_ωB97M-V_eV": 3.6}, {"ion pair": "e⁻ + Ti(O)H2 → Ti(O)H⁺ + H⁻ + e⁻", "eV": {"ωB97M-V": 9.56, "PBE0-D3(BJ)": 9.66, "r²SCAN-D4": 9.63, "B2GP-PLYP-D3(BJ)": 9.64, "CCSD(T)": 9.58}, "agreement": "They agree on its sign, and span 0.10 eV (1% of ωB97M-V's).", "of_which_eV": {"zero-point": -0.15, "spin–orbit": 0.0}}]}], "notes": ["In ωB97M-V the lowest dissociative ionisation here is e⁻ + Ti(O)H2 → Ti(O)H⁺ + H + 2 e⁻, at 10.32 eV. It's the lowest in the other methods too.", "In ωB97M-V the lowest dissociative attachment here is e⁻ + Ti(O)H2 → Ti(O)H⁻ + H, at 1.52 eV. It's the lowest in the other methods too."]}, "structures": [{"species": "Ti(O)H2", "spin": "singlet", "starts_relaxed": {"by the learned potential": 16, "by DFT": 5}, "in_ωB97X-D3(BJ)": {"parts": [{"part": "Ti", "count": 1, "Hirshfeld_charge_e": 0.71}, {"part": "O", "count": 1, "distances_Å": {"Ti–O": 1.58}, "Hirshfeld_charge_e": -0.38}, {"part": "H", "count": 2, "distances_Å": {"Ti–H": 1.723}, "Hirshfeld_charge_e": -0.17}], "angles_degrees": {"H–Ti–H": [118], "H–Ti–O": [109]}, "zero_point_energy_eV": 0.385, "harmonic_wavenumbers_cm⁻¹": "394 537 648 1136 1719 1773", "atoms_Å": "Ti 0.000 0.000 0.000; O 0.497 -1.453 -0.375; H -1.364 0.393 -0.977; H 1.346 1.076 -0.008"}}, {"species": "Ti(O)H2⁺", "spin": "doublet", "⟨S²⟩_in_ωB97M-V": 0.75, "starts_relaxed": {"by the learned potential": 20, "by DFT": 8}, "in_ωB97X-D3(BJ)": {"parts": [{"part": "Ti", "count": 1, "Hirshfeld_charge_e": 1.12, "Hirshfeld_spin": 1.02}, {"part": "O", "count": 1, "distances_Å": {"Ti–O": 1.709}, "Hirshfeld_charge_e": -0.28, "Hirshfeld_spin": -0.02}, {"part": "H", "count": 1, "distances_Å": {"Ti–H": 1.668}, "Hirshfeld_charge_e": -0.1, "Hirshfeld_spin": 0.0}, {"part": "H", "count": 1, "distances_Å": {"Ti–H": 2.664}, "Hirshfeld_charge_e": 0.26, "Hirshfeld_spin": 0.0}], "angles_degrees": {"H–Ti–H": [105], "H–Ti–O": [4, 108]}, "zero_point_energy_eV": 0.483, "harmonic_wavenumbers_cm⁻¹": "318 407 423 925 1857 3858", "atoms_Å": "Ti 0.000 0.000 0.000; O 1.665 -0.239 -0.301; H -0.856 -0.505 -1.339; H 2.555 -0.431 -0.621"}}, {"species": "Ti(O)H2⁻", "spin": "doublet", "⟨S²⟩_in_ωB97M-V": 0.75, "starts_relaxed": {"by the learned potential": 20, "by DFT": 8}, "in_ωB97X-D3(BJ)": {"parts": [{"part": "Ti", "count": 1, "Hirshfeld_charge_e": 0.11, "Hirshfeld_spin": 1.02}, {"part": "O", "count": 1, "distances_Å": {"Ti–O": 1.648}, "Hirshfeld_charge_e": -0.56, "Hirshfeld_spin": -0.03}, {"part": "H", "count": 2, "distances_Å": {"Ti–H": 1.868}, "Hirshfeld_charge_e": -0.27, "Hirshfeld_spin": 0.0}], "angles_degrees": {"H–Ti–H": [123], "H–Ti–O": [118]}, "zero_point_energy_eV": 0.308, "harmonic_wavenumbers_cm⁻¹": "286 461 560 999 1332 1333", "atoms_Å": "Ti 0.000 0.000 0.000; O 0.327 -1.601 0.212; H -1.679 0.480 -0.663; H 1.326 1.241 0.437"}}], "notes_on_the_results": {"doubts": ["ωB97M-V is 0.87 eV from CCSD(T) for e⁻ + Ti(O)H2 → TiH2⁺ (rearranged) + O⁻ + e⁻ (and over 0.35 eV for the adiabatic ionisation energy and 5 more thresholds), so the main value is unsure.", "CCSD(T) is unsure, since its triples move it by 1.13 eV for e⁻ + Ti(O)H2 → TiH2⁺ (rearranged) + O + 2 e⁻ (and over 0.6 eV for the adiabatic ionisation energy and 5 more thresholds).", "The doublet of TiH2⁻ lies too close to its quartet to be sure of its spin."]}, "run_times": ["search over shapes, conformers and spins, with the learned potential OrbMol-v2, 2 runs (3 to 4 atoms): 13 to 14 s each on 4 vCPUs (AMD EPYC).", "ωB97X-D3(BJ) relaxations of a neutral species, with its vibrations, and its single points in four functionals and with spin–orbit coupling, and its ions at that structure, its Hartree–Fock orbitals and its dipole in small fields, in PySCF, 5 runs (1 to 4 atoms): 6 to 197 s each on 4 vCPUs (AMD EPYC).", "CCSD(T) in a quadruple-zeta basis, in PySCF, 15 runs (1 to 4 atoms): 4 to 101 s each on 4 vCPUs (AMD EPYC, Intel Xeon).", "search over the ions' shapes, conformers and spins, with the learned potential OrbMol-v2, 3 runs (3 to 4 atoms): 15 to 22 s each on 4 vCPUs (AMD EPYC, Intel Xeon).", "ωB97X-D3(BJ) relaxations of a cation, with its vibrations, and its single points in four functionals and with spin–orbit coupling, in PySCF, 5 runs (1 to 4 atoms): 4 to 222 s each on 4 vCPUs (AMD EPYC, Intel Xeon).", "ωB97X-D3(BJ) relaxations of an anion, with its vibrations, and its single points in four functionals and with spin–orbit coupling, in PySCF, 5 runs (1 to 4 atoms): 4 to 183 s each on 4 vCPUs (AMD EPYC, Intel Xeon).", "ωB97X-D3(BJ) relaxations of a cation, with a single point in ωB97M-V, in PySCF (4 atoms): 20 s on 4 vCPUs (AMD EPYC)."]}